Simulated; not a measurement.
{"formula": "Y6P2SeS3", "space_group": "C2/m", "property": "orbital make-up of the electronic states", "method": {"name": "r²SCAN, with Löwdin's projections of the states", "program": "our DFT code", "known_error": "In our tests on 61 crystals, our DFT code and VASP agreed within 0.05 eV on a centre and 1 point on a share nine times in ten, but another choice of orbitals often changes a share by 10 to 60% of itself, and typically moves a centre by 0.1 eV, or by 0.3 for an early metal's d and 0.7 for a metal's p."}, "notes": ["Our DFT code projects the states on free atoms' orbitals, made orthogonal by Löwdin's method, and our own script averages over energy, so counts and shares are approximate.", "A shell's centre is the mean energy of the middle 80% of its filled states, over all its element's atoms, and its marks are the means around their 10% and 90% points. Its count includes its share of the bonds, so a formally empty shell has one too.", "Energies are from the Fermi level, and states are counted down to −17 eV. A shell may have gaps between its marks, so its centre is a mean and needn't be a level. Weight in a distant band can pull a mark far out, and the centre too.", "Densities of states are of both spins, and are converged to about 5%, except beside narrow peaks and in dips. Those at the Fermi level are averaged over about 0.1 eV, so beside a steep edge they take in its tail.", "The rest of the states lies in shells that aren't named, such as most elements' outer s, or in no orbital, as between the atoms. Most metals' empty p shells aren't projected on, so their neighbours' counts and shares take in part of that weight.", "The d shell of Y is wide enough to take in part of the neighbours' states, so its weight in the filled states and at the Fermi level can be too high.", "These states are calculated without spin–orbit coupling, which would split Se 4p."], "values": {"filled_shells": {"Y 4d": {"electrons_per_atom": 2.1, "centre_eV": null, "lower_mark_eV": null, "upper_mark_eV": -0.5}, "P 3p": {"electrons_per_atom": 3.9, "centre_eV": -3.54, "lower_mark_eV": -4.8, "upper_mark_eV": -2.9}, "Se 4p": {"electrons_per_atom": 4.6, "centre_eV": -5.05, "lower_mark_eV": -6.2, "upper_mark_eV": -3.9}, "S 3p": {"electrons_per_atom": 4.7, "centre_eV": -5.38, "lower_mark_eV": -6.3, "upper_mark_eV": -4.2}}, "states_at_the_fermi_level_per_eV_per_atom": 0.31, "mean_states_per_eV_per_atom_in_ranges_from_the_fermi_level": {"−1.5 to 0 eV": 0.21, "−0.3 to 0 eV": 0.28, "0 to 0.3 eV": 0.39, "0 to 1.5 eV": 0.54}, "shares_at_the_fermi_level_percent": {"Y 4d": 83, "S 3p": 5, "P 3p": 3, "Se 4p": 2, "the rest": 7}, "states_at_the_fermi_level_per_eV_per_atom_of_its_element": {"Y 4d": 0.52, "P 3p": 0.062, "Se 4p": 0.059, "S 3p": 0.058}}, "structure": {"cell": {"a": 17.312, "b": 3.969, "c": 7.964, "beta": 102.99}, "sites": [["Y", "4i", 0.1696, 0, 0.5786], ["Y", "4i", 0.1716, 0, 0.0957], ["Y", "4i", 0.4961, 0, 0.7353], ["P", "4i", 0.3337, 0, 0.6671], ["Se", "2a", 0, 0, 0], ["S", "2c", 0, 0, 0.5], ["S", "4i", 0.3362, 0, 0.1654]], "relaxed_in": "r²SCAN", "starting_structure": "a calculated one from the Alexandria database"}, "ground_state": {"method": "r²SCAN", "program": "our DFT code", "energy_above_hull_meV_per_atom": 11, "magnetic_order": "none"}, "notes_on_the_results": {"notes": ["Part of Y 4d lies far down, among the s bands, which pull its lower mark down to −10.6 eV, and can pull its centre too, which comes out at −4.02 eV, so neither is given as a value.", "Within 1.5 eV of the Fermi level the density of states, per eV and atom and averaged over about 0.1 eV, is highest (0.76) at the upper end of that range. Within 1.5 eV of the Fermi level it is lowest (0.083) at the lower end of that range."]}, "run_times": {"this_property": ["Our DFT code, r²SCAN single point with density of states (12 atoms, 405 k-points, 2,601-point k-mesh for the density of states): 79 s on 16 vCPUs (AMD EPYC)."]}}